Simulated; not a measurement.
{"formula": "LaGaO3", "space_group": "R-3c", "property": "point defect", "of": {"defect": "interstitial La"}, "method": {"name": "r²SCAN supercell at one k-point, searched from several starting structures in PBEsol, corrected for its size, and set against HSE06's band edges", "program": "VASP 6.6.1, with our DFT code for the band edges and the permittivity, and pydefect 0.10.1 for the correction", "known_error": "This sort of defect wasn't checked systematically, but donors' levels deeper than 0.1 eV were 0.4 eV from measured ones on average, and anion vacancies' 0.6 eV; formation energies were 0.5 eV off for Schottky and Frenkel pairs, nearly all in halides, and a like calculation of neutral oxygen vacancies was 0.8 eV off."}, "notes": ["Charges from +3 to −3 were calculated, in a supercell of 60 atoms whose images lie 9.5 Å apart. There, at one mean-value k-point, away from Γ, VASP relaxed 15 defect structures with PBEsol, and then, with r²SCAN, the best at each charge that the defect held. A relaxation stops, often at its first step in the second functional, once it is predicted to gain under 4 meV more in the first or 8 meV in the second, and that gain is counted. One that runs out of steps may have up to 50 meV left. The size correction (after Kumagai and Oba) uses a static permittivity of 25 to 42 by axis.", "Each charge's spin was chosen in PBEsol, at a k-point that splits degenerate levels, so a higher one may be the true one. Only its likeliest places were calculated, so a lower one may have been missed. Only the nearest neighbours are listed, so longer bonds may be left out.", "The remaining notes are on the crystal's structure and ground state.", "The gap in r²SCAN is typically 20 to 30% too narrow, by our tests."], "caution": "Some of these results are doubtful; see the notes after them.", "structure": {"cell": {"a": 5.531, "c": 13.351}, "sites": [["La", "6a", 0, 0, 0.25], ["Ga", "6b", 0, 0, 0], ["O", "18e", 0.4389, 0, 0.25]], "relaxed_in": "r²SCAN", "starting_structure": "a calculated one from the Materials Project"}, "values": {"stable_charges": null, "transition_levels": null, "formation_energy_with_fermi_level_at_valence_band_top_eV": null, "formation_energy_with_fermi_level_in_mid_gap_eV": null}, "ground_state": {"method": "r²SCAN", "program": "our DFT code", "energy_above_hull_meV_per_atom": 0, "magnetic_order": "none"}, "notes_on_the_results": {"notes": ["The band edges are HSE06's, by our DFT code, 5.5 eV apart. Aligned by the mean electrostatic potential, HSE06's valence-band top lies 0.75 eV below r²SCAN's, and its conduction-band bottom 0.28 eV above r²SCAN's, whose gap is 4.44 eV with the supercell's settings. Unless it is said below, a deep level stays put while those edges move, so its depth changes by that edge's shift.", "The defect's levels aren't settled, since at a charge of +1, −1, −2 and −3 the whole cell rearranged. Started from the same rearrangement, the perfect supercell gains nothing that matters in PBEsol, so the rearrangement is the defect's own, and reaches too far for this cell.", "The study goes on without counting those runs of the defect, so none of the numbers below is settled. That leaves no calculated state at a charge of −2 and −3, though one there may be stable. It may lie far lower, so any formation energy below may be far too high, and any charge beyond those that were calculated is a guess. As the Fermi level rises through the gap, the defect's charge goes from +3 to +2, then +1, then 0, then −1. (+3/+2) lies 3.96 eV above the valence-band top and 1.51 eV below the conduction-band bottom. (+2/+1) lies 4.59 eV above the valence-band top and 0.88 eV below the conduction-band bottom. (+1/0) lies 4.84 eV above the valence-band top and 0.63 eV below the conduction-band bottom. (0/−1) lies 5.30 eV above the valence-band top and 0.18 eV below the conduction-band bottom.", "At a charge of +3, it has 5 O at 2.19 to 2.57 Å and 1 La at 2.65 Å, and one La atom has moved 1.3 Å away from it. At a charge of +2, with one unpaired electron and 77% of the atoms' spin on three La, it has 5 O at 2.24 to 2.59 Å and 1 La at 2.66 Å, and one La atom has moved 1.3 Å away from it. At a charge of +1, it has 3 O at 2.19 to 2.45 Å, 1 Ga at 2.51 Å and 1 La at 2.62 Å, and one La atom has moved 0.9 Å away from it. At a charge of 0, with one unpaired electron and 65% of the atoms' spin on two La, it has 3 O at 2.26 to 2.47 Å, 1 Ga at 2.49 Å and 1 La at 2.58 Å, and one O atom has moved 0.9 Å away from it. At a charge of −1, it has 4 O at 2.26 to 2.57 Å, 2 Ga at 2.59 to 2.68 Å and 1 La at 2.73 Å, and one O atom has moved 1.0 Å away from it.", "Formation energy, not settled: 9.18 eV with the Fermi level in mid-gap (0.97 eV at the valence-band top and 14.19 eV at the conduction-band bottom), under the conditions of growth that favour the defect most, with a chemical potential, counted from the element at 0 K, of −3.83 eV for La, in equilibrium with elemental Ga and solid La₄Ga₂O₉ from the Materials Project. Under the conditions that favour it least, it costs 4.10 eV more.", "At a charge of +2 the defect can capture a hole from the valence-band top, which frees 3.96 eV. Its luminescence isn't settled, since its levels aren't, so these numbers are only for information. The atoms then move, by 1.3 amu^½ Å in mass-weighted distance, and give 0.42 eV to phonons, so the emission peaks at 3.54 eV. Of that relaxation, 0.24 eV is the correction for the cell's size, mostly for the ions' polarisation beyond it. The motion and its forces are only those within the cell. By the forces that set off that motion, the phonons' mean energy is 67 meV, and so the Huang–Rhys factor is 6.3. That makes the band 0.39 eV wide at half its height in the cold, and 0.42 eV at 300 K. The two states' parabolas cross 7.5 eV up, which is the classical barrier to capture without light. Any error in HSE06's gap passes into these energies.", "At a charge of +1, −1 and −3 at least one starting structure didn't settle, or rearranged the whole cell, and is left out. Where La has a partly filled d or f shell, its levels are less sure, since r²SCAN misplaces such a shell. Much of the conduction-band bottom lies on La, whose 4f levels r²SCAN misplaces, so the defect's levels are less sure than usual.", "These further numbers aren't settled. States at a charge of +1, −1, −2 and −3 aren't counted, since the whole cell rearranged. If they are counted, then by r²SCAN's own states, at +3, +2, +1, 0, −1, −2 and −3, (+2/+1) lies 1.32 eV below the conduction-band bottom, (+1/−1) lies 0.53 eV below the conduction-band bottom, (−1/−3) lies 0.23 eV below the conduction-band bottom and the uncounted state at a charge of −2 misses being stable by 0.07 eV.", "Another form of this crystal is 1 meV per atom lower, so this one may be unstable to a distortion that this supercell can't hold."]}, "run_times": {"this_property": ["Our DFT code, r²SCAN single point (10 atoms, 80 k-points): 5 s on 4 vCPUs (AMD EPYC).", "Our DFT code, HSE06 single point with band energies (10 atoms, 50 k-points, bands at 1 k-point): 29 s on 16 vCPUs (AMD EPYC).", "Our DFT code, r²SCAN single point with band energies (10 atoms, 243 k-points, bands at 4 k-points): 6 s on 4 vCPUs (AMD EPYC).", "Our DFT code, r²SCAN DFPT Γ-point phonons, permittivity and Born charges with their ground state (10 atoms, 80 k-points, further k-points of its own for the field's response): 20 s on 16 vCPUs (AMD EPYC).", "pydefect, finite-size charge corrections, 24 runs: 2 to 3 s each on 4 vCPUs (AMD EPYC), summing to 60 s.", "Its runs, timed or not, include those on the perfect crystal, and any on an element, but not those behind its hull of competing phases."]}}